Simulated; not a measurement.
{"formula": "In4Ga4Sn", "space_group": "I4/mmm", "property": "Mössbauer parameters", "of": {"nucleus": "119Sn"}, "method": {"name": "r²SCAN", "program": "dft", "known_error": "In our tests its isomer shifts missed 27 measured ones by 0.12 mm/s on average, and its splittings were typically a quarter off, and too large for tin(II)."}, "notes": ["The parameters are for atoms at rest. Velocities are for the γ ray of 23.87 keV.", "The isomer shift is against CaSnO₃ or SnO₂, from the density at the nucleus by a straight line that is fitted to the measured shifts of 27 sites. How well it ranks similar crystals hasn't been tested.", "Spin–orbit coupling is left out, which can move the gradients at and beside In and Sn. In our tests it moved some heavy elements' by next to nothing, and Bi's in Bi₂Se₃ by over half.", "The remaining notes are on the crystal's structure and ground state.", "r²SCAN puts grey tin, the reference for Sn, about 0.1 eV per atom too far below white tin, the metal (against the real difference in Mehl et al., arXiv:2010.07168). So a metal's formation energy can be about 0.1 eV too high for each Sn atom, as our fit to measured intermetallics also finds, with a wide scatter. That changes its energy above the hull only where elemental Sn is a competing phase."], "caution": "Some of these results are doubtful; see the notes after them.", "structure": {"cell": {"a": 9.044, "c": 5.025}, "sites": [["In", "8h", 0.3272, 0.3272, 0], ["Ga", "8i", 0.3484, 0, 0], ["Sn", "2a", 0, 0, 0]], "relaxed_in": "r²SCAN", "starting_structure": "a calculated one from the Alexandria database"}, "values": {"sites": {"Sn": {"isomer_shift_mm_per_s": 2.83, "quadrupole_splitting_mm_per_s": null}}}, "ground_state": {"method": "r²SCAN", "program": "dft", "energy_above_hull_meV_per_atom": 116, "magnetic_order": "none"}, "notes_on_the_results": {"notes": ["At Sn the quadrupole splitting comes out as 0.21 mm/s in size. That isn't given as a value, since a coarser mesh of k-points changes it by 0.06 mm/s."]}, "run_times": {"this_property": ["r²SCAN single point with electric field gradients (9 atoms, 2,048 k-points): 15 s on 16 vCPUs (AMD EPYC).", "r²SCAN single point with electric field gradients (9 atoms, 1,029 k-points): 25 s on 4 vCPUs (AMD EPYC).", "Together these used 5.7 vCPU-minutes."]}}